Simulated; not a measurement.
{"formula": "AgSbSe2", "space_group": "C2/c", "property": "Bader charges", "method": {"name": "r²SCAN+rVV10, with Bader's analysis of the density", "program": "our DFT code", "known_error": "In our tests on over 100 crystals, our DFT code's and VASP's mean charges of an element differed by 0.01 e in the median, and by about 0.3 e at most, in perchlorates, where our DFT code's match a calculation with all the electrons."}, "notes": ["A Bader charge is not an oxidation state: in a salt it's usually smaller, and in an alloy it also counts how the atoms share the space.", "Our own script averages the atoms' charges, and gives any maximum of the density on a bond between two like atoms of a non-metal or metalloid to those atoms.", "The values leave out spin–orbit coupling.", "The remaining notes are on the crystal's structure and ground state.", "r²SCAN+rVV10 puts Cu's and Ag's filled d levels too high, so such a compound's gap is typically 0.6 to 1.1 eV too narrow, and can close."], "values": {"mean_charges_e": {"Ag": 0.36, "Sb": 0.96, "Se": -0.66}, "mean_basin_volumes_Å3": {"Ag": 20.5, "Sb": 23.9, "Se": 27.1}}, "structure": {"cell": {"a": 12.857, "b": 4.35, "c": 7.105, "beta": 96.58}, "sites": [["Ag", "4c", 0.25, 0.25, 0], ["Sb", "4e", 0, 0.2101, 0.25], ["Se", "8f", 0.1303, 0.1813, 0.6139]], "relaxed_in": "r²SCAN+rVV10", "starting_structure": "a calculated one from the Alexandria database"}, "ground_state": {"method": "r²SCAN+rVV10", "program": "our DFT code", "energy_above_hull_meV_per_atom": 0, "magnetic_order": "none"}, "run_times": {"this_property": ["Our DFT code, r²SCAN+rVV10 single point with Bader charges (8 atoms, 192 k-points): 23 s on 4 vCPUs (AMD EPYC)."]}}